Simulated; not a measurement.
{"formula": "ZrVSi", "space_group": "P4/nmm", "property": "surface energy and work function", "of": {"face": "(1 0 0)", "termination": "ZrVSi, with ZrVSi at 1.84 Å beneath it as cut"}, "method": {"name": "r²SCAN on a slab", "program": "dft", "known_error": "In our r²SCAN tests on four faces of Fe and Ni, work functions were 0.25 to 1.0 eV too low, and Fe's mean surface energy matched measurement; other magnets' are untested."}, "notes": ["The slab was started in the crystal's magnetic order, and no other was tried at the face.", "The surface stress is rough: in our test on one face of a metal, it went from 0.8 to 1.9 N/m with the mesh and the thickness.", "The moments are sizes, for each element's outermost atoms, however deep those lie. Each is within a sphere whose radius is about 0.4 of its atom's shortest bond, so a change in that bond at the face changes the value by that alone.", "The slab is bare and stoichiometric. A learned potential (PET-OMat) chose its cut and starting positions, from which r²SCAN relaxed it. A reconstruction may have been missed, and no other thickness was tried."], "caution": "The crystal's structure or ground state is in some doubt; see the notes after the results.", "structure": {"origin_choice": 2, "cell": {"a": 3.678, "c": 7.233}, "sites": [["Zr", "2c", 0.25, 0.25, 0.3591], ["V", "2a", 0.75, 0.25, 0], ["Si", "2c", 0.25, 0.25, 0.756]], "relaxed_in": "r²SCAN", "starting_structure": "a measured one from the Crystallography Open Database", "slab": {"atoms": 36, "thickness_A": 11.0, "surface_cell": {"a": 3.68, "b": 14.47, "gamma": 90.0}}}, "values": {"surface_energy_J_per_m2": 2.55, "work_function_eV": 3.83, "tensile_surface_stress_averaged_over_directions_N_per_m": 1.8, "outer_atoms_move_out_from_slab_middle_A": {"Zr": -0.09, "V": -0.07, "Si": 0.02}, "moment_within_spheres_of_topmost_atoms_μB": {"V": 1.46}, "their_moment_within_spheres_in_the_crystal_μB": {"V": 0.33}}, "ground_state": {"method": "r²SCAN", "program": "dft", "energy_above_hull_meV_per_atom": 0, "magnetic_order": "antiferromagnetic", "kind_of_order_is_decided_in_this_method": false}, "notes_on_the_results": {"notes": ["The cut breaks 15.0 Zr–Si (2.73 Å), 15.0 Zr–Zr (3.30 to 3.68 Å), 7.5 V–Si (2.55 Å), 7.5 V–V (2.60 Å) and 7.5 Zr–V (3.18 Å) bonds per nm², for the two new faces together.", "The remaining notes are on the crystal's structure and ground state.", "The magnetic order is undecided, since the lowest states are too close to rank with confidence. Only some starts reach its moments, and DFT often gives such a metal moments that the real one lacks, so this one's may not be real."]}, "run_times": {"this_property": ["The learned potential PET-OMat, first guess at the structure, which DFT may not use (12 atoms): 7 s on 4 vCPUs (AMD EPYC).", "The learned potential PET-OMat, screening and relaxations of candidate slabs, 3 runs (at most 96 atoms): from 35 s (1 face) to 2.2 min (12 faces) on 16 vCPUs (AMD EPYC), summing to 3.6 min.", "r²SCAN relaxation in a fixed cell, 6 runs (spin-polarised, cell with vacuum): from 40 s (12 atoms, 100 k-points, 5 steps) to 6.9 min (48 atoms, 30 k-points, 6 steps) on 16 vCPUs (AMD EPYC), summing to 19 min.", "r²SCAN single point, 3 runs (12 atoms): from 23 s (225 k-points, cell with vacuum) to 2.5 min (1,200 k-points, spin-polarised) on 4 vCPUs, summing to 3.6 min.", "r²SCAN single point, 6 runs: from 17 s (12 atoms, 1,125 k-points) to 6.7 min (48 atoms, 60 k-points, spin-polarised, cell with vacuum) on 16 vCPUs, summing to 15 min.", "Together these used 10 vCPU-hours.", "These runs were for 5 cuts of its faces together."]}}